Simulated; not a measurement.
{"formula": "C6H20Cl4N4", "space_group": "C2/m", "property": "relaxed structure and formation energy", "method": {"name": "r²SCAN+rVV10", "program": "dft", "known_error": "On molecular and organic crystals with hydrogen in our tests, none with a Hubbard U, it put 14 formation energies 0.1 eV per atom below their measured enthalpies, and made volumes 5% too small, on average. Its competing phases and elements may have used any of our builds. Put on one zero, their energies agreed within 0.13 meV per atom in nine of ten, but about one magnetic run in fifty ended in another state."}, "notes": ["The hull is built from a list of measured and predicted phases of these elements, in the same method. Most of those were relaxed by a learned potential and then loosely by DFT, which in a few left the potential's cell as it was.", "The formation energy leaves out zero-point energy, which matters with so much hydrogen, and in our tests those of compounds rich in N–H bonds lay 0.06 to 0.19 eV per atom below their measured enthalpies.", "The cohesive energy is relative to free atoms, and not to free molecules.", "An organic compound can lie far above the hull and still keep, since its bonds change only over high barriers.", "The groups are judged by their atoms' distances, and leave out bonds to metals.", "A label such as C1 counts that element's sites, in the structure's order.", "The formation energy is relative to graphite, H₂ molecules, N₂ molecules and Cl₂ molecules.", "Our list of phases has no other structure of this formula, so none was compared.", "In a crystal of molecules, the gap in r²SCAN+rVV10 was typically 35 to 45% narrower than by G₀W₀ in our tests."], "values": {"formation_energy_eV_per_atom": -0.417, "energy_above_hull_meV_per_atom": 119, "cohesive_energy_eV_per_atom": 3.87, "band_gap_eV": 4.18, "gap_is_direct": false, "least_direct_gap_eV": 4.31, "density_g_per_cm3": 1.57, "volume_Å3_per_atom": 9.02, "magnetic_order": "none", "covalent_groups_of_non_metals_per_formula_unit": {"C6H20N4": 1}, "dimensions_of_bonding": 0, "is_polar": false, "nearest_neighbours_Å": {"H–N": 1.04, "C–H": 1.09, "C–C": 1.34, "H–Cl": 2.14}, "neighbours": {"C1": "3 C (1 at 1.34 and 2 at 1.50 Å)", "C2": "2 H at 1.09 Å (108° apart), 1 N at 1.50 Å and 1 C at 1.50 Å (N–C–C 112°)", "H1, H2 and H4": "1 N at 1.04 Å, facing 1 Cl at 2.14 to 2.20 Å (N–H···Cl 166 to 172°)", "H3 and H5": "1 C at 1.09 Å", "N": "3 H at 1.04 Å and 1 C at 1.50 Å", "Cl1": "4 H (2 at 2.17 and 2 at 2.20 Å)", "Cl2": "2 H at 2.14 Å (81° apart)"}, "lowest_mixture_of_other_formulas": [{"formula": "NH4Cl", "space_group": "P-43m", "share_of_atoms": 0.706, "formation_energy_eV_per_atom": -0.706, "structure_is_from": "the Materials Project"}, {"formula": "CH4", "space_group": "I-43m", "share_of_atoms": 0.147, "formation_energy_eV_per_atom": -0.258, "structure_is_from": "the Materials Project"}, {"formula": "C", "share_of_atoms": 0.147}], "energy_above_that_mixture_meV_per_atom": 119}, "structure": {"cell": {"a": 11.597, "b": 8.047, "c": 6.709, "beta": 101.55}, "sites": [["C", "4g", 0, 0.0835, 0], ["C", "8j", 0.1071, 0.1855, 0.085], ["H", "8j", 0.0255, 0.3276, 0.289], ["H", "8j", 0.1099, 0.1685, 0.4008], ["H", "8j", 0.1145, 0.2904, 0.9846], ["H", "8j", 0.1722, 0.3392, 0.3308], ["H", "8j", 0.189, 0.1161, 0.1057], ["N", "8j", 0.1016, 0.2588, 0.2886], ["Cl", "4i", 0.1726, 0, 0.6513], ["Cl", "4i", 0.385, 0, 0.2887]], "relaxed_in": "r²SCAN+rVV10", "before_relaxation": {"source": "a measured one from the Crystallography Open Database", "space_group": "C2/m", "cell": {"a": 11.651, "b": 8.159, "c": 6.847, "beta": 101.53}, "sites": [["C", "4g", 0, 0.0825, 0], ["C", "8j", 0.1074, 0.1826, 0.086], ["H", "8j", 0.0332, 0.3055, 0.2773], ["H", "8j", 0.1075, 0.1743, 0.3752], ["H", "8j", 0.1155, 0.2706, 0.9944], ["H", "8j", 0.1597, 0.3252, 0.3211], ["H", "8j", 0.1763, 0.1134, 0.0996], ["N", "8j", 0.1013, 0.2542, 0.2851], ["Cl", "4i", 0.1735, 0, 0.644], ["Cl", "4i", 0.3892, 0, 0.279]]}}, "measured": ["Measured at an unlisted temperature: a = 11.651 Å, b = 8.159 Å, c = 6.847 Å and β = 101.53° (Adil et al., Polyhedron, 2007; COD 1507766). The relaxed volume is 3.8% smaller. In the measured cell, the relaxed fractional coordinates put every atom but H within 0.09 Å of its measured place, and every H within 0.23 Å. A measured place of H is often rough, above all where it was found with X-rays, which hardly see H and put it too near the atom that it is bonded to."], "notes_on_the_results": {"notes": ["DFT reaches this structure both by itself and after a learned potential has taken the relaxation's first steps. No distortion of lower symmetry was looked for, except any that an order of spins or orbitals brings, so the crystal may be unstable against one.", "The strongest bonds, judged by their lengths, form separate C₆H₂₀N₄ groups and single Cl atoms, and the shortest contact between those is H–Cl at 2.14 Å. Between atoms other than H it is N–Cl at 3.17 Å.", "No moments survive from a start with parallel spins.", "The band gap is indirect, from the zone-boundary point k = (1, 0, 0) to the zone-boundary point k = (0, 0, 0.5). The least direct gap lies at a point near k = (0.23, 0, −0.33). Here k is in the reciprocal axes of the conventional cell."]}, "run_times": {"relaxation_and_ground_state": ["The learned potential PET-MAD, first guess at the structure, which DFT may not use (34 atoms): 17 s on 4 vCPUs (Intel Xeon).", "r²SCAN+rVV10 single point, 2 runs (34 atoms, 30 k-points, spin-polarised): 7 to 9 s each on 16 vCPUs (AMD EPYC).", "r²SCAN+rVV10 relaxation, 4 runs (34 atoms): from 8 s (24 k-points, 7 steps) to 16 s (30 k-points, 10 steps) on 16 vCPUs (AMD EPYC), summing to 46 s.", "r²SCAN+rVV10 single point with band energies, 3 runs (34 atoms, 30 k-points): from 8 s (bands at 76 k-points) to 9 s (bands at 59 k-points) on 16 vCPUs (AMD EPYC), summing to 25 s.", "Together these used 24 vCPU-minutes."]}}